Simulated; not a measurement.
{"formula": "Ti4WCo3", "space_group": "P4/mmm", "property": "magnetocrystalline anisotropy and orbital moments", "method": {"name": "r²SCAN with spin–orbit coupling, in the projected form, by second variation, summed by tetrahedra", "program": "dft", "known_error": "On 20 ferromagnetic metals in our tests, given their measured structures and orders, it had the measured easy direction for 16 and the anisotropy constant within a factor of two for 10, but another order can reverse its sign. r²SCAN has no unique form for spins that can tilt. On 60 random magnets with small cells, in the DFT code but with smearing, older PAW data and coarser k-meshes, the spin–orbit part in its multicollinear form, which we trust less, differed from the projected form's by a median of 21%, and had the other sign for 6. In the projected form, second variation came within 10% of self-consistent runs for 56 of the 58 of those that had both."}, "notes": ["With so heavy an element, second variation can be a third off a self-consistent result.", "The anisotropy is for 0 K, and includes the dipolar energy. We haven't tested the orbital moments against measurements.", "An element's sites are numbered as they come in the structure.", "The remaining notes are on the crystal's structure and ground state.", "r²SCAN puts the magnetic metals Cr, Fe and Co too low in energy beside many of their compounds, so one that has been made can seem unstable, most of all where that element is among its competing phases.", "r²SCAN can give a metal moments that are too large, or that the real one lacks, and can choose the wrong order."], "values": {"anisotropy_constant_MJ_per_m3": -0.74, "anisotropy_energy_meV_per_magnetic_atom": -0.17, "easy_plane_at_right_angles_to": "c", "direction_is_clear_of_the_k_point_error": true, "field_that_turns_it_out_of_the_plane_T": 8.6, "spin_magnetisation_T": 0.22, "orbital_moments_μB": {"spins along c": {"Ti1": -0.017, "Ti2": -0.014, "W": 0.004, "Co1": 0.045, "Co2": 0.049}, "spins along [110]": {"Ti1": -0.024, "Ti2": -0.018, "W": 0.012, "Co1": 0.046, "Co2": 0.049}}}, "structure": {"cell": {"a": 3.031, "c": 12.234}, "sites": [["Ti", "2g", 0, 0, 0.134], ["Ti", "2g", 0, 0, 0.3785], ["W", "1c", 0.5, 0.5, 0], ["Co", "1d", 0.5, 0.5, 0.5], ["Co", "2h", 0.5, 0.5, 0.2598]], "relaxed_in": "r²SCAN", "starting_structure": "a calculated one from the Alexandria database"}, "ground_state": {"method": "r²SCAN", "program": "dft", "energy_above_hull_meV_per_atom": 48, "magnetic_order": "ferromagnetic"}, "notes_on_the_results": {"notes": ["Spin–orbit coupling is added to the collinear state by second variation. In r²SCAN the spin moments within atomic spheres are Ti1 −0.19, Ti2 −0.37, Co1 1.47, Co2 1.35 μB. The magnetic atoms are taken to be those of Co1 and Co2.", "The spins lie in the plane at right angles to c. Along c they cost 0.174 meV per magnetic atom more, so K = −0.74 MJ/m³, to within about 0.29 from the k-points and how they are summed.", "In meV per magnetic atom, the energy along [110] less that along c is made of −0.098 from spin–orbit coupling in second variation with smearing, −0.073 from removing the smearing and −0.003 from the dipolar fields between the atoms (without a sample's shape). Half the change in each element's spin–orbit energy is Ti −0.006, W −0.068, Co +0.001. That splits what two elements cause together equally between them, and would add up to the first part if second order were exact. The shares leave out what removing the smearing adds, so they are at best a rough guide to which element causes the anisotropy.", "Orbital moments are means over a site's atoms, projected on orthogonalised (Löwdin) atomic orbitals, in second variation, and positive where parallel to the atom's spin.", "As a magnet it has no easy axis, and so no magnetic hardness.", "The dipolar part is summed over the spin density of the run without spin–orbit coupling. It leaves out each atom's field on itself, taking an atom to be all the points that lie nearest to it. With touching spheres as the atoms, it would be −0.002 meV per magnetic atom, in place of −0.003.", "In its projected form, r²SCAN sees the spin density only along the direction that is being tested, so a tilt of the spins away from that direction has no exchange field.", "The finest k-mesh has 11,664 points. The directions' energies are summed on it by tetrahedra, which have no smearing but converge more slowly with the k-mesh. The density, the spin and orbital moments and the elements' shares have a Gaussian smearing of 0.1 eV. The PAW data and the cutoff, of 561 eV, are the defaults of the DFT code."]}, "run_times": {"this_property": ["r²SCAN single point (8 atoms, 432 k-points, spin-polarised): 40 s on 4 vCPUs (Intel Xeon).", "NumPy and SciPy, dipolar sum over the spin density: 7 s on 4 vCPUs (Intel Xeon).", "r²SCAN single point with force-theorem magnetic anisotropy, continued from the converged state, 2 runs (8 atoms, 432 k-points, spin-polarised): 6.4 min (3,456-point k-mesh for the non-self-consistent bands) and 15 min (11,664-point k-mesh for the non-self-consistent bands) on 4 vCPUs (Intel Xeon).", "Together these used 87 vCPU-minutes."]}}